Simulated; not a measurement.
{"material": "amorphous Si₀.₈Tm₀.₂O₁.₉ on 4H-SiC", "family": "amorphous insulators on GaN and silicon carbide", "design": {"channel": "4H-SiC", "host": "Si", "guest": "Tm", "share": 0.2, "nitrogen": 0}, "what": "one periodic stack of amorphous Si₀.₈Tm₀.₂O₁.₉ and 4H-SiC(0001), with two interfaces", "formula": "Tm8C120H24O88Si152", "method": "Quenched from the melt with the learned potential PET-MAD, and partly relaxed in r²SCAN (our DFT code) with the channel's inner planes held. The barriers use this stack's line-up, HSE06 edges for the channel, and dielectric-dependent PBE0 edges for the vibrating glass. The channel is two mirrored halves, whose backs are capped with hydrogen and face each other across a gap.", "check_against_measurements": {"summary": "Barriers for holes were compared with 18 photoemission values from three groups, mostly of simple oxides on GaN. A change of insulator within one group's values was 0.63 eV off, against 1.03 eV for predicting no change, but among the metal oxides alone it was hardly better than predicting no change. Barriers for electrons failed the same check (1.6 eV off, no better than no change), and oxynitrides, the interface's own dipole and the other properties are unchecked.", "properties": {"barrier for holes": {"bar": "missed, with an error in a change of 0.63 eV, where 0.5 was allowed and predicting no change gives 1.03", "least_change_taken_as_resolved": "0.65 eV"}}, "failed": {"barrier for electrons": "an error in a change of 1.63 eV, against a bar of 0.50 and 1.60 for predicting no change"}}, "known_limit": "Against 12 measured cases on GaN and SiC, ten of this method's conduction edges were within about 0.8 eV, as often high as low. MgO's was about 3 eV too low, and that of an oxide of Al and Ti 1.5 eV too high. So a change in the barrier for electrons between insulators was no better than predicting none. Where our DFT code holds a lanthanide's 4f shell in the core, it uses pslibrary's PAW files with an added f projector. That projector was set by agreement with VASP, so a repeat in VASP isn't wholly independent.", "caveats": ["The learned potential treated Tm as Lu. DFT has Tm with its 4f shell in the core, so the edges leave out any 4f levels.", "By our own rule, a cell is partly crystallised if its cations' strongest Bragg peak is over half a perfect crystal's. Glassy ones have 0.15 to 0.4 of it, and some lie between.", "The hybrid's gaps of these glasses can miss those of real films by about 2 eV either way. Silica's is 9.9 eV against a measured 8.9 (Afanas'ev and Stesmans, 2000), and MgO's barriers on GaN are 2.3 eV for holes and 0.1 for electrons, against a measured 1.2 and 2.8 (Supardan and colleagues, 2019)."], "against_photoemission": "This very pair wasn't compared. In the check's SiO₂ on 4H-SiC, the insulator's conduction edge over the channel's valence edge is 0.13 eV above one group's measured value, and the barrier for holes is 0.88 eV above one group's measured value. This design may miss by another amount.", "quench_ps": 13.8, "partly_crystallised": false, "strongest_bragg_peak_of_the_cations": 0.217, "barriers_ev": {"electrons": 1.147, "holes": 4.124}, "r2scan_gap_at_one_k_point_ev": 2.653, "largest_force_left_ev_angstrom": 0.12, "structure_from_learned_potential": {"lattice_angstrom": [[9.228, 5.328, 0.0], [-9.228, 5.328, 0.0], [0.0, 0.0, 47.692]], "sites_fractional": [["Si", 0.9986, 0.5039, 0.5757], ["Si", 0.1618, 0.8371, 0.5764], ["Si", 0.0066, 0.0124, 0.5744], ["Si", 0.167, 0.3356, 0.5743], ["Si", 0.3337, 0.6723, 0.5765], ["Si", 0.3357, 0.176, 0.573], ["Si", 0.5048, 0.5071, 0.5755], ["Si", 0.6718, 0.8413, 0.5758], ["Si", 0.5011, 0.0041, 0.5746], ["Si", 0.6675, 0.3363, 0.5718], ["Si", 0.828, 0.6695, 0.5749], ["Si", 0.8313, 0.1702, 0.5744], ["C", 0.166, 0.6724, 0.5625], ["C", 0.3316, 0.0024, 0.5629], ["C", 0.169, 0.1721, 0.5595], ["C", 0.3352, 0.5048, 0.5628], ["C", 0.5014, 0.8373, 0.5625], ["C", 0.5025, 0.3402, 0.5606], ["C", 0.6663, 0.6726, 0.561], ["C", 0.8376, 0.0074, 0.5616], ["C", 0.6663, 0.1679, 0.5598], ["C", 0.8343, 0.5056, 0.5612], ["C", 0.998, 0.8383, 0.5628], ["C", 0.9993, 0.337, 0.5621], ["Si", 0.1666, 0.668, 0.5226], ["Si", 0.3327, 0.9996, 0.5223], ["Si", 0.1667, 0.1674, 0.521], ["Si", 0.334, 0.5011, 0.5225], ["Si", 0.5002, 0.8337, 0.5225], ["Si", 0.5002, 0.3349, 0.5214], ["Si", 0.6663, 0.6676, 0.5219], ["Si", 0.8342, 0.0014, 0.522], ["Si", 0.6667, 0.1662, 0.5211], ["Si", 0.8339, 0.5013, 0.5218], ["Si", 0.9996, 0.834, 0.5223], ["Si", 0.9997, 0.3338, 0.5222], ["C", 0.1667, 0.5, 0.5087], ["C", 0.3333, 0.8333, 0.5087], ["C", 0.1667, 1.0, 0.5087], ["C", 0.3333, 0.3333, 0.5087], ["C", 0.5, 0.6667, 0.5087], ["C", 0.5, 0.1667, 0.5087], ["C", 0.6667, 0.5, 0.5087], ["C", 0.8333, 0.8333, 0.5087], ["C", 0.6667, 1.0, 0.5087], ["C", 0.8333, 0.3333, 0.5087], ["C", 0.0, 0.6667, 0.5087], ["C", 0.0, 0.1667, 0.5087], ["Si", 0.1667, 0.5, 0.469], ["Si", 0.3333, 0.8333, 0.469], ["Si", 0.1667, 1.0, 0.469], ["Si", 0.3333, 0.3333, 0.469], ["Si", 0.5, 0.6667, 0.469], ["Si", 0.5, 0.1667, 0.469], ["Si", 0.6667, 0.5, 0.469], ["Si", 0.8333, 0.8333, 0.469], ["Si", 0.6667, 1.0, 0.469], ["Si", 0.8333, 0.3333, 0.469], ["Si", 0.0, 0.6667, 0.469], ["Si", 0.0, 0.1667, 0.469], ["C", 0.1667, 0.6667, 0.4558], ["C", 0.3333, 0.0, 0.4558], ["C", 0.1667, 0.1667, 0.4558], ["C", 0.3333, 0.5, 0.4558], ["C", 0.5, 0.8333, 0.4558], ["C", 0.5, 0.3333, 0.4558], ["C", 0.6667, 0.6667, 0.4558], ["C", 0.8333, 0.0, 0.4558], ["C", 0.6667, 0.1667, 0.4558], ["C", 0.8333, 0.5, 0.4558], ["C", 0.0, 0.8333, 0.4558], ["C", 0.0, 0.3333, 0.4558], ["Si", 0.1667, 0.6667, 0.4162], ["Si", 0.3333, 0.0, 0.4162], ["Si", 0.1667, 0.1667, 0.4162], ["Si", 0.3333, 0.5, 0.4162], ["Si", 0.5, 0.8333, 0.4162], ["Si", 0.5, 0.3333, 0.4162], ["Si", 0.6667, 0.6667, 0.4162], ["Si", 0.8333, 0.0, 0.4162], ["Si", 0.6667, 0.1667, 0.4162], ["Si", 0.8333, 0.5, 0.4162], ["Si", 0.0, 0.8333, 0.4162], ["Si", 0.0, 0.3333, 0.4162], ["C", 1.0, 0.5, 0.4031], ["C", 0.1667, 0.8333, 0.4031], ["C", 0.0, 0.0, 0.4031], ["C", 0.1667, 0.3333, 0.4031], ["C", 0.3333, 0.6667, 0.4031], ["C", 0.3333, 0.1667, 0.4031], ["C", 0.5, 0.5, 0.4031], ["C", 0.6667, 0.8333, 0.4031], ["C", 0.5, 1.0, 0.4031], ["C", 0.6667, 0.3333, 0.4031], ["C", 0.8333, 0.6667, 0.4031], ["C", 0.8333, 0.1667, 0.4031], ["Si", 1.0, 0.5, 0.3634], ["Si", 0.1667, 0.8333, 0.3634], ["Si", 0.0, 0.0, 0.3634], ["Si", 0.1667, 0.3333, 0.3634], ["Si", 0.3333, 0.6667, 0.3634], ["Si", 0.3333, 0.1667, 0.3634], ["Si", 0.5, 0.5, 0.3634], ["Si", 0.6667, 0.8333, 0.3634], ["Si", 0.5, 1.0, 0.3634], ["Si", 0.6667, 0.3333, 0.3634], ["Si", 0.8333, 0.6667, 0.3634], ["Si", 0.8333, 0.1667, 0.3634], ["C", 0.1667, 0.6667, 0.3502], ["C", 0.3333, 0.0, 0.3502], ["C", 0.1667, 0.1667, 0.3502], ["C", 0.3333, 0.5, 0.3502], ["C", 0.5, 0.8333, 0.3502], ["C", 0.5, 0.3333, 0.3502], ["C", 0.6667, 0.6667, 0.3502], ["C", 0.8333, 0.0, 0.3502], ["C", 0.6667, 0.1667, 0.3502], ["C", 0.8333, 0.5, 0.3502], ["C", 0.0, 0.8333, 0.3502], ["C", 0.0, 0.3333, 0.3502], ["H", 0.1667, 0.6667, 0.3278], ["H", 0.3333, 0.0, 0.3278], ["H", 0.1667, 0.1667, 0.3278], ["H", 0.3333, 0.5, 0.3278], ["H", 0.5, 0.8333, 0.3278], ["H", 0.5, 0.3333, 0.3278], ["H", 0.6667, 0.6667, 0.3278], ["H", 0.8333, 0.0, 0.3278], ["H", 0.6667, 0.1667, 0.3278], ["H", 0.8333, 0.5, 0.3278], ["H", 0.0, 0.8333, 0.3278], ["H", 0.0, 0.3333, 0.3278], ["Si", 0.9991, 0.5004, 0.0013], ["Si", 0.165, 0.8317, 0.9989], ["Si", 0.0011, 0.0021, 0.0007], ["Si", 0.167, 0.3328, 0.0023], ["Si", 0.3298, 0.6615, 0.9995], ["Si", 0.3316, 0.1671, 0.0004], ["Si", 0.5043, 0.5059, 0.9995], ["Si", 0.6667, 0.8331, 0.0014], ["Si", 0.5014, 0.9989, 0.9979], ["Si", 0.6692, 0.3346, 0.9998], ["Si", 0.8307, 0.6677, 0.0007], ["Si", 0.8348, 0.1717, 0.9994], ["C", 0.1666, 0.6671, 0.0129], ["C", 0.3342, 0.9996, 0.0116], ["C", 0.1669, 0.1659, 0.0151], ["C", 0.3354, 0.5001, 0.0133], ["C", 0.4972, 0.8319, 0.0123], ["C", 0.5011, 0.335, 0.0117], ["C", 0.6667, 0.6679, 0.015], ["C", 0.8339, 0.0035, 0.0125], ["C", 0.6653, 0.1654, 0.0127], ["C", 0.8328, 0.5017, 0.0138], ["C", 0.0001, 0.834, 0.0127], ["C", 0.0006, 0.3344, 0.0141], ["Si", 0.1667, 0.6669, 0.0527], ["Si", 0.3337, 0.9998, 0.0521], ["Si", 0.1666, 0.1663, 0.0536], ["Si", 0.3342, 0.5005, 0.0529], ["Si", 0.4991, 0.8331, 0.0524], ["Si", 0.5004, 0.3339, 0.0523], ["Si", 0.6665, 0.6665, 0.0535], ["Si", 0.8336, 0.0011, 0.0526], ["Si", 0.6661, 0.166, 0.0524], ["Si", 0.833, 0.5003, 0.053], ["Si", 0.0002, 0.8334, 0.0526], ["Si", 0.9997, 0.3332, 0.0532], ["C", 0.1667, 0.5, 0.0659], ["C", 0.3333, 0.8333, 0.0659], ["C", 0.1667, 1.0, 0.0659], ["C", 0.3333, 0.3333, 0.0659], ["C", 0.5, 0.6667, 0.0659], ["C", 0.5, 0.1667, 0.0659], ["C", 0.6667, 0.5, 0.0659], ["C", 0.8333, 0.8333, 0.0659], ["C", 0.6667, 1.0, 0.0659], ["C", 0.8333, 0.3333, 0.0659], ["C", 0.0, 0.6667, 0.0659], ["C", 0.0, 0.1667, 0.0659], ["Si", 0.1667, 0.5, 0.1056], ["Si", 0.3333, 0.8333, 0.1056], ["Si", 0.1667, 1.0, 0.1056], ["Si", 0.3333, 0.3333, 0.1056], ["Si", 0.5, 0.6667, 0.1056], ["Si", 0.5, 0.1667, 0.1056], ["Si", 0.6667, 0.5, 0.1056], ["Si", 0.8333, 0.8333, 0.1056], ["Si", 0.6667, 1.0, 0.1056], ["Si", 0.8333, 0.3333, 0.1056], ["Si", 0.0, 0.6667, 0.1056], ["Si", 0.0, 0.1667, 0.1056], ["C", 0.1667, 0.6667, 0.1188], ["C", 0.3333, 0.0, 0.1188], ["C", 0.1667, 0.1667, 0.1188], ["C", 0.3333, 0.5, 0.1188], ["C", 0.5, 0.8333, 0.1188], ["C", 0.5, 0.3333, 0.1188], ["C", 0.6667, 0.6667, 0.1188], ["C", 0.8333, 0.0, 0.1188], ["C", 0.6667, 0.1667, 0.1188], ["C", 0.8333, 0.5, 0.1188], ["C", 0.0, 0.8333, 0.1188], ["C", 0.0, 0.3333, 0.1188], ["Si", 0.1667, 0.6667, 0.1584], ["Si", 0.3333, 0.0, 0.1584], ["Si", 0.1667, 0.1667, 0.1584], ["Si", 0.3333, 0.5, 0.1584], ["Si", 0.5, 0.8333, 0.1584], ["Si", 0.5, 0.3333, 0.1584], ["Si", 0.6667, 0.6667, 0.1584], ["Si", 0.8333, 0.0, 0.1584], ["Si", 0.6667, 0.1667, 0.1584], ["Si", 0.8333, 0.5, 0.1584], ["Si", 0.0, 0.8333, 0.1584], ["Si", 0.0, 0.3333, 0.1584], ["C", 1.0, 0.5, 0.1715], ["C", 0.1667, 0.8333, 0.1715], ["C", 0.0, 0.0, 0.1715], ["C", 0.1667, 0.3333, 0.1715], ["C", 0.3333, 0.6667, 0.1715], ["C", 0.3333, 0.1667, 0.1715], ["C", 0.5, 0.5, 0.1715], ["C", 0.6667, 0.8333, 0.1715], ["C", 0.5, 1.0, 0.1715], ["C", 0.6667, 0.3333, 0.1715], ["C", 0.8333, 0.6667, 0.1715], ["C", 0.8333, 0.1667, 0.1715], ["Si", 1.0, 0.5, 0.2112], ["Si", 0.1667, 0.8333, 0.2112], ["Si", 0.0, 0.0, 0.2112], ["Si", 0.1667, 0.3333, 0.2112], ["Si", 0.3333, 0.6667, 0.2112], ["Si", 0.3333, 0.1667, 0.2112], ["Si", 0.5, 0.5, 0.2112], ["Si", 0.6667, 0.8333, 0.2112], ["Si", 0.5, 1.0, 0.2112], ["Si", 0.6667, 0.3333, 0.2112], ["Si", 0.8333, 0.6667, 0.2112], ["Si", 0.8333, 0.1667, 0.2112], ["C", 0.1667, 0.6667, 0.2244], ["C", 0.3333, 0.0, 0.2244], ["C", 0.1667, 0.1667, 0.2244], ["C", 0.3333, 0.5, 0.2244], ["C", 0.5, 0.8333, 0.2244], ["C", 0.5, 0.3333, 0.2244], ["C", 0.6667, 0.6667, 0.2244], ["C", 0.8333, 0.0, 0.2244], ["C", 0.6667, 0.1667, 0.2244], ["C", 0.8333, 0.5, 0.2244], ["C", 0.0, 0.8333, 0.2244], ["C", 0.0, 0.3333, 0.2244], ["H", 0.1667, 0.6667, 0.2468], ["H", 0.3333, 0.0, 0.2468], ["H", 0.1667, 0.1667, 0.2468], ["H", 0.3333, 0.5, 0.2468], ["H", 0.5, 0.8333, 0.2468], ["H", 0.5, 0.3333, 0.2468], ["H", 0.6667, 0.6667, 0.2468], ["H", 0.8333, 0.0, 0.2468], ["H", 0.6667, 0.1667, 0.2468], ["H", 0.8333, 0.5, 0.2468], ["H", 0.0, 0.8333, 0.2468], ["H", 0.0, 0.3333, 0.2468], ["Tm", 0.3239, 0.2043, 0.6869], ["O", 0.0579, 0.0205, 0.7975], ["Si", 0.199, 0.1943, 0.6248], ["O", 0.3112, 0.6361, 0.9659], ["O", 0.3254, 0.945, 0.9221], ["O", 0.8097, 0.663, 0.609], ["O", 0.5409, 0.3084, 0.6886], ["O", 0.2801, 0.5626, 0.8115], ["O", 0.729, 0.728, 0.7096], ["Si", 0.9246, 0.6284, 0.8305], ["O", 0.9354, 0.8532, 0.6498], ["O", 0.4594, 0.651, 0.6965], ["O", 0.7108, 0.1973, 0.8037], ["Si", 0.4759, 0.949, 0.9303], ["O", 0.6608, 0.2067, 0.653], ["O", 0.1635, 0.1942, 0.9224], ["Si", 0.5469, 0.3801, 0.8797], ["Tm", 0.1574, 0.6221, 0.637], ["Si", 0.1009, 0.1741, 0.8115], ["O", 0.5286, 0.5361, 0.9653], ["O", 0.3145, 0.4817, 0.7569], ["Si", 0.9633, 0.1685, 0.8699], ["O", 0.7868, 0.4526, 0.8326], ["O", 0.7261, 0.4435, 0.7823], ["O", 0.8336, 0.2177, 0.8729], ["O", 0.3259, 0.6774, 0.6102], ["Tm", 0.8641, 0.7981, 0.8933], ["O", 0.451, 0.7876, 0.9238], ["O", 0.6065, 0.2576, 0.876], ["Si", 0.8409, 0.3466, 0.9526], ["O", 0.892, 0.8417, 0.758], ["O", 0.5884, 0.0112, 0.8533], ["O", 0.9303, 0.7294, 0.8051], ["O", 0.1097, 0.2928, 0.7891], ["Si", 0.1483, 0.3248, 0.6699], ["O", 0.785, 0.8681, 0.8085], ["O", 0.6477, 0.6887, 0.6543], ["Si", 0.6789, 0.353, 0.6693], ["O", 0.8306, 0.4153, 0.6865], ["O", 0.6699, 0.8209, 0.9676], ["Si", 0.0924, 0.8915, 0.6404], ["O", 0.164, 0.3145, 0.608], ["O", 0.6927, 0.9127, 0.6815], ["O", 0.9209, 0.681, 0.8617], ["Si", 0.3753, 0.9094, 0.7269], ["Tm", 0.8527, 0.458, 0.8825], ["O", 0.6063, 0.0622, 0.9099], ["O", 0.8322, 0.5927, 0.7373], ["O", 0.508, 0.9941, 0.9634], ["O", 0.8551, 0.3719, 0.92], ["O", 0.6663, 0.3181, 0.6056], ["Si", 0.6617, 0.1788, 0.6201], ["Si", 0.4817, 0.5172, 0.7649], ["Si", 0.6932, 0.335, 0.8078], ["Si", 0.3036, 0.6379, 0.9319], ["O", 0.2743, 0.8239, 0.8071], ["Si", 0.1643, 0.1721, 0.9553], ["O", 0.1226, 0.5591, 0.7767], ["O", 0.5128, 0.4215, 0.8488], ["O", 0.8112, 0.6723, 0.9667], ["Si", 0.164, 0.8109, 0.9308], ["O", 0.005, 0.8224, 0.7098], ["O", 0.5284, 0.5164, 0.6098], ["Si", 0.2025, 0.4647, 0.783], ["O", 0.6975, 0.4796, 0.6487], ["O", 0.7275, 0.3162, 0.7362], ["O", 0.2118, 0.32, 0.7013], ["Si", 0.6703, 0.59, 0.6305], ["O", 0.1425, 0.8349, 0.6119], ["O", 0.167, 0.3154, 0.9683], ["O", 0.9968, 0.5038, 0.6094], ["O", 0.5721, 0.9175, 0.7879], ["Si", 0.8615, 0.7508, 0.7289], ["Si", 0.8569, 0.3378, 0.7136], ["Si", 0.5645, 0.8329, 0.759], ["O", 0.136, 0.7949, 0.6633], ["O", 0.5196, 0.0301, 0.6091], ["Si", 0.6767, 0.0077, 0.7076], ["O", 0.8055, 0.1703, 0.7051], ["Tm", 0.4419, 0.0165, 0.7934], ["O", 0.3962, 0.3367, 0.8955], ["O", 0.1219, 0.3015, 0.8792], ["O", 0.2814, 0.9992, 0.7039], ["Si", 0.1907, 0.6537, 0.8068], ["O", 0.0362, 0.0437, 0.6092], ["O", 0.6931, 0.338, 0.9657], ["O", 0.5159, 0.9857, 0.7061], ["O", 0.9817, 0.4846, 0.9673], ["O", 0.259, 0.2334, 0.8259], ["O", 0.0577, 0.5946, 0.8293], ["O", 0.0336, 0.8131, 0.9157], ["O", 0.8392, 0.2004, 0.9653], ["Tm", 0.8409, 0.9798, 0.6415], ["O", 0.278, 0.3143, 0.6515], ["Si", 0.6479, 0.1246, 0.8784], ["O", 0.1589, 0.8216, 0.965], ["Si", 0.7041, 0.4424, 0.7487], ["O", 0.46, 0.4555, 0.7965], ["O", 0.6953, 0.8585, 0.6089], ["Si", 0.4298, 0.3412, 0.8209], ["O", 0.6939, 0.7174, 0.9206], ["O", 0.2247, 0.7572, 0.7129], ["O", 0.1689, 0.6615, 0.9226], ["O", 0.3081, 0.168, 0.9662], ["O", 0.0188, 0.4242, 0.7241], ["Si", 0.9098, 0.8611, 0.7919], ["Si", 0.6743, 0.6837, 0.9527], ["O", 0.9046, 0.0089, 0.8808], ["Tm", 0.7295, 0.0205, 0.8208], ["O", 0.0055, 0.1844, 0.6586], ["Si", 0.6205, 0.7295, 0.6856], ["O", 0.1614, 0.4843, 0.6689], ["O", 0.0215, 0.0254, 0.9664], ["O", 0.2888, 0.4936, 0.9171], ["O", 0.3306, 0.1952, 0.6066], ["O", 0.5092, 0.247, 0.8119], ["O", 0.9772, 0.1606, 0.8344], ["O", 0.803, 0.1632, 0.6096], ["O", 0.6936, 0.5084, 0.8921], ["O", 0.409, 0.7847, 0.7444], ["Si", 0.1499, 0.8395, 0.6968], ["O", 0.5465, 0.4376, 0.7457], ["Si", 0.2474, 0.3384, 0.9033], ["Tm", 0.2435, 0.5454, 0.7143], ["O", 0.6912, 0.9419, 0.7377], ["O", 0.2011, 0.0624, 0.6487], ["O", 0.5792, 0.6901, 0.7646], ["O", 0.382, 0.0074, 0.7533]]}, "structure_after_r2scan": {"lattice_angstrom": [[9.228, 5.328, 0.0], [-9.228, 5.328, 0.0], [0.0, 0.0, 47.692]], "sites_fractional": [["Si", 0.9991, 0.5005, 0.5753], ["Si", 0.1628, 0.8334, 0.5761], ["Si", 0.0062, 0.0084, 0.574], ["Si", 0.1671, 0.3322, 0.5741], ["Si", 0.3347, 0.6688, 0.576], ["Si", 0.3357, 0.1722, 0.5726], ["Si", 0.5051, 0.5027, 0.5754], ["Si", 0.6714, 0.8375, 0.5756], ["Si", 0.5008, 0.001, 0.5741], ["Si", 0.6675, 0.3329, 0.5717], ["Si", 0.8284, 0.6655, 0.5747], ["Si", 0.8319, 0.1673, 0.574], ["C", 0.1668, 0.6694, 0.5624], ["C", 0.3315, 0.9996, 0.5626], ["C", 0.1688, 0.1689, 0.5595], ["C", 0.3356, 0.5014, 0.5628], ["C", 0.5017, 0.8347, 0.5623], ["C", 0.5026, 0.3367, 0.5605], ["C", 0.6664, 0.6693, 0.5612], ["C", 0.8374, 0.0041, 0.5616], ["C", 0.6666, 0.1656, 0.5596], ["C", 0.8343, 0.5024, 0.5612], ["C", 0.9983, 0.8349, 0.563], ["C", 0.0, 0.3342, 0.562], ["Si", 0.1667, 0.6674, 0.5225], ["Si", 0.3325, 0.999, 0.5222], ["Si", 0.1666, 0.1669, 0.521], ["Si", 0.3342, 0.5004, 0.5225], ["Si", 0.5003, 0.8332, 0.5224], ["Si", 0.5003, 0.3344, 0.5214], ["Si", 0.6662, 0.6669, 0.522], ["Si", 0.8342, 0.0008, 0.522], ["Si", 0.6668, 0.1659, 0.521], ["Si", 0.8338, 0.5007, 0.5218], ["Si", 0.9995, 0.8333, 0.5223], ["Si", 0.9998, 0.3332, 0.5221], ["C", 0.1667, 0.5, 0.5087], ["C", 0.3333, 0.8333, 0.5087], ["C", 0.1667, 1.0, 0.5087], ["C", 0.3333, 0.3333, 0.5087], ["C", 0.5, 0.6667, 0.5087], ["C", 0.5, 0.1667, 0.5087], ["C", 0.6667, 0.5, 0.5087], ["C", 0.8333, 0.8333, 0.5087], ["C", 0.6667, 1.0, 0.5087], ["C", 0.8333, 0.3333, 0.5087], ["C", 0.0, 0.6667, 0.5087], ["C", 0.0, 0.1667, 0.5087], ["Si", 0.1667, 0.5, 0.469], ["Si", 0.3333, 0.8333, 0.469], ["Si", 0.1667, 1.0, 0.469], ["Si", 0.3333, 0.3333, 0.469], ["Si", 0.5, 0.6667, 0.469], ["Si", 0.5, 0.1667, 0.469], ["Si", 0.6667, 0.5, 0.469], ["Si", 0.8333, 0.8333, 0.469], ["Si", 0.6667, 1.0, 0.469], ["Si", 0.8333, 0.3333, 0.469], ["Si", 0.0, 0.6667, 0.469], ["Si", 0.0, 0.1667, 0.469], ["C", 0.1667, 0.6667, 0.4558], ["C", 0.3333, 0.0, 0.4558], ["C", 0.1667, 0.1667, 0.4558], ["C", 0.3333, 0.5, 0.4558], ["C", 0.5, 0.8333, 0.4558], ["C", 0.5, 0.3333, 0.4558], ["C", 0.6667, 0.6667, 0.4558], ["C", 0.8333, 0.0, 0.4558], ["C", 0.6667, 0.1667, 0.4558], ["C", 0.8333, 0.5, 0.4558], ["C", 0.0, 0.8333, 0.4558], ["C", 0.0, 0.3333, 0.4558], ["Si", 0.1667, 0.6667, 0.4162], ["Si", 0.3333, 0.0, 0.4162], ["Si", 0.1667, 0.1667, 0.4162], ["Si", 0.3333, 0.5, 0.4162], ["Si", 0.5, 0.8333, 0.4162], ["Si", 0.5, 0.3333, 0.4162], ["Si", 0.6667, 0.6667, 0.4162], ["Si", 0.8333, 0.0, 0.4162], ["Si", 0.6667, 0.1667, 0.4162], ["Si", 0.8333, 0.5, 0.4162], ["Si", 0.0, 0.8333, 0.4162], ["Si", 0.0, 0.3333, 0.4162], ["C", 1.0, 0.5, 0.4031], ["C", 0.1667, 0.8333, 0.4031], ["C", 0.0, 0.0, 0.4031], ["C", 0.1667, 0.3333, 0.4031], ["C", 0.3333, 0.6667, 0.4031], ["C", 0.3333, 0.1667, 0.4031], ["C", 0.5, 0.5, 0.4031], ["C", 0.6667, 0.8333, 0.4031], ["C", 0.5, 1.0, 0.4031], ["C", 0.6667, 0.3333, 0.4031], ["C", 0.8333, 0.6667, 0.4031], ["C", 0.8333, 0.1667, 0.4031], ["Si", 1.0, 0.5, 0.3634], ["Si", 0.1667, 0.8333, 0.3634], ["Si", 0.0, 0.0, 0.3634], ["Si", 0.1667, 0.3333, 0.3634], ["Si", 0.3333, 0.6667, 0.3634], ["Si", 0.3333, 0.1667, 0.3634], ["Si", 0.5, 0.5, 0.3634], ["Si", 0.6667, 0.8333, 0.3634], ["Si", 0.5, 1.0, 0.3634], ["Si", 0.6667, 0.3333, 0.3634], ["Si", 0.8333, 0.6667, 0.3634], ["Si", 0.8333, 0.1667, 0.3634], ["C", 0.1667, 0.6667, 0.3502], ["C", 0.3333, 0.0, 0.3502], ["C", 0.1667, 0.1667, 0.3502], ["C", 0.3333, 0.5, 0.3502], ["C", 0.5, 0.8333, 0.3502], ["C", 0.5, 0.3333, 0.3502], ["C", 0.6667, 0.6667, 0.3502], ["C", 0.8333, 0.0, 0.3502], ["C", 0.6667, 0.1667, 0.3502], ["C", 0.8333, 0.5, 0.3502], ["C", 0.0, 0.8333, 0.3502], ["C", 0.0, 0.3333, 0.3502], ["H", 0.1667, 0.6667, 0.3278], ["H", 0.3333, 0.0, 0.3278], ["H", 0.1667, 0.1667, 0.3278], ["H", 0.3333, 0.5, 0.3278], ["H", 0.5, 0.8333, 0.3278], ["H", 0.5, 0.3333, 0.3278], ["H", 0.6667, 0.6667, 0.3278], ["H", 0.8333, 0.0, 0.3278], ["H", 0.6667, 0.1667, 0.3278], ["H", 0.8333, 0.5, 0.3278], ["H", 0.0, 0.8333, 0.3278], ["H", 0.0, 0.3333, 0.3278], ["Si", 0.9974, 0.4972, 0.0012], ["Si", 0.163, 0.8282, 0.9988], ["Si", 0.9996, 0.9989, 0.0009], ["Si", 0.1653, 0.3302, 0.0022], ["Si", 0.3278, 0.6575, 0.9995], ["Si", 0.3308, 0.1648, 0.0004], ["Si", 0.5026, 0.5027, 0.9997], ["Si", 0.6657, 0.8304, 0.001], ["Si", 0.4995, 0.9952, 0.9979], ["Si", 0.6677, 0.3316, 0.9998], ["Si", 0.8297, 0.6649, 0.0008], ["Si", 0.8331, 0.1677, 0.0], ["C", 0.1653, 0.6644, 0.0127], ["C", 0.3327, 0.9969, 0.0113], ["C", 0.1658, 0.1638, 0.0149], ["C", 0.3337, 0.497, 0.0133], ["C", 0.4961, 0.8287, 0.012], ["C", 0.5002, 0.3325, 0.0117], ["C", 0.6657, 0.6657, 0.0148], ["C", 0.8324, 0.0001, 0.0125], ["C", 0.6634, 0.1623, 0.0127], ["C", 0.8317, 0.4993, 0.0137], ["C", 0.9991, 0.8314, 0.0127], ["C", 0.9996, 0.332, 0.0141], ["Si", 0.1664, 0.6663, 0.0526], ["Si", 0.3334, 0.9992, 0.052], ["Si", 0.1665, 0.166, 0.0535], ["Si", 0.3339, 0.4997, 0.0529], ["Si", 0.4989, 0.8324, 0.0523], ["Si", 0.5003, 0.3334, 0.0523], ["Si", 0.6663, 0.6662, 0.0534], ["Si", 0.8333, 0.0004, 0.0526], ["Si", 0.6656, 0.1654, 0.0525], ["Si", 0.8328, 0.5, 0.0529], ["Si", 0.9999, 0.8329, 0.0526], ["Si", 0.9997, 0.3329, 0.0532], ["C", 0.1667, 0.5, 0.0659], ["C", 0.3333, 0.8333, 0.0659], ["C", 0.1667, 1.0, 0.0659], ["C", 0.3333, 0.3333, 0.0659], ["C", 0.5, 0.6667, 0.0659], ["C", 0.5, 0.1667, 0.0659], ["C", 0.6667, 0.5, 0.0659], ["C", 0.8333, 0.8333, 0.0659], ["C", 0.6667, 1.0, 0.0659], ["C", 0.8333, 0.3333, 0.0659], ["C", 0.0, 0.6667, 0.0659], ["C", 0.0, 0.1667, 0.0659], ["Si", 0.1667, 0.5, 0.1056], ["Si", 0.3333, 0.8333, 0.1056], ["Si", 0.1667, 1.0, 0.1056], ["Si", 0.3333, 0.3333, 0.1056], ["Si", 0.5, 0.6667, 0.1056], ["Si", 0.5, 0.1667, 0.1056], ["Si", 0.6667, 0.5, 0.1056], ["Si", 0.8333, 0.8333, 0.1056], ["Si", 0.6667, 1.0, 0.1056], ["Si", 0.8333, 0.3333, 0.1056], ["Si", 0.0, 0.6667, 0.1056], ["Si", 0.0, 0.1667, 0.1056], ["C", 0.1667, 0.6667, 0.1188], ["C", 0.3333, 0.0, 0.1188], ["C", 0.1667, 0.1667, 0.1188], ["C", 0.3333, 0.5, 0.1188], ["C", 0.5, 0.8333, 0.1188], ["C", 0.5, 0.3333, 0.1188], ["C", 0.6667, 0.6667, 0.1188], ["C", 0.8333, 0.0, 0.1188], ["C", 0.6667, 0.1667, 0.1188], ["C", 0.8333, 0.5, 0.1188], ["C", 0.0, 0.8333, 0.1188], ["C", 0.0, 0.3333, 0.1188], ["Si", 0.1667, 0.6667, 0.1584], ["Si", 0.3333, 0.0, 0.1584], ["Si", 0.1667, 0.1667, 0.1584], ["Si", 0.3333, 0.5, 0.1584], ["Si", 0.5, 0.8333, 0.1584], ["Si", 0.5, 0.3333, 0.1584], ["Si", 0.6667, 0.6667, 0.1584], ["Si", 0.8333, 0.0, 0.1584], ["Si", 0.6667, 0.1667, 0.1584], ["Si", 0.8333, 0.5, 0.1584], ["Si", 0.0, 0.8333, 0.1584], ["Si", 0.0, 0.3333, 0.1584], ["C", 1.0, 0.5, 0.1715], ["C", 0.1667, 0.8333, 0.1715], ["C", 0.0, 0.0, 0.1715], ["C", 0.1667, 0.3333, 0.1715], ["C", 0.3333, 0.6667, 0.1715], ["C", 0.3333, 0.1667, 0.1715], ["C", 0.5, 0.5, 0.1715], ["C", 0.6667, 0.8333, 0.1715], ["C", 0.5, 1.0, 0.1715], ["C", 0.6667, 0.3333, 0.1715], ["C", 0.8333, 0.6667, 0.1715], ["C", 0.8333, 0.1667, 0.1715], ["Si", 1.0, 0.5, 0.2112], ["Si", 0.1667, 0.8333, 0.2112], ["Si", 0.0, 0.0, 0.2112], ["Si", 0.1667, 0.3333, 0.2112], ["Si", 0.3333, 0.6667, 0.2112], ["Si", 0.3333, 0.1667, 0.2112], ["Si", 0.5, 0.5, 0.2112], ["Si", 0.6667, 0.8333, 0.2112], ["Si", 0.5, 1.0, 0.2112], ["Si", 0.6667, 0.3333, 0.2112], ["Si", 0.8333, 0.6667, 0.2112], ["Si", 0.8333, 0.1667, 0.2112], ["C", 0.1667, 0.6667, 0.2244], ["C", 0.3333, 0.0, 0.2244], ["C", 0.1667, 0.1667, 0.2244], ["C", 0.3333, 0.5, 0.2244], ["C", 0.5, 0.8333, 0.2244], ["C", 0.5, 0.3333, 0.2244], ["C", 0.6667, 0.6667, 0.2244], ["C", 0.8333, 0.0, 0.2244], ["C", 0.6667, 0.1667, 0.2244], ["C", 0.8333, 0.5, 0.2244], ["C", 0.0, 0.8333, 0.2244], ["C", 0.0, 0.3333, 0.2244], ["H", 0.1667, 0.6667, 0.2468], ["H", 0.3333, 0.0, 0.2468], ["H", 0.1667, 0.1667, 0.2468], ["H", 0.3333, 0.5, 0.2468], ["H", 0.5, 0.8333, 0.2468], ["H", 0.5, 0.3333, 0.2468], ["H", 0.6667, 0.6667, 0.2468], ["H", 0.8333, 0.0, 0.2468], ["H", 0.6667, 0.1667, 0.2468], ["H", 0.8333, 0.5, 0.2468], ["H", 0.0, 0.8333, 0.2468], ["H", 0.0, 0.3333, 0.2468], ["Tm", 0.3279, 0.1963, 0.6861], ["O", 0.0577, 0.9895, 0.7987], ["Si", 0.1969, 0.1855, 0.6241], ["O", 0.3053, 0.6253, 0.9659], ["O", 0.319, 0.9306, 0.9216], ["O", 0.8107, 0.6551, 0.6089], ["O", 0.5474, 0.2984, 0.6893], ["O", 0.275, 0.5209, 0.8114], ["O", 0.7316, 0.701, 0.7098], ["Si", 0.9253, 0.5981, 0.8299], ["O", 0.9426, 0.8414, 0.6504], ["O", 0.4633, 0.6277, 0.6971], ["O", 0.7061, 0.1622, 0.8056], ["Si", 0.4693, 0.9353, 0.9306], ["O", 0.6585, 0.1943, 0.6526], ["O", 0.1605, 0.1831, 0.9224], ["Si", 0.5445, 0.3661, 0.8797], ["Tm", 0.161, 0.6153, 0.6364], ["Si", 0.0995, 0.145, 0.8116], ["O", 0.5258, 0.5309, 0.9654], ["O", 0.3134, 0.4521, 0.7562], ["Si", 0.9569, 0.1478, 0.869], ["O", 0.785, 0.4243, 0.8323], ["O", 0.7137, 0.3999, 0.7821], ["O", 0.8263, 0.1964, 0.8717], ["O", 0.3289, 0.671, 0.6098], ["Tm", 0.8524, 0.7682, 0.892], ["O", 0.4439, 0.7738, 0.9236], ["O", 0.6017, 0.241, 0.8763], ["Si", 0.8375, 0.3369, 0.9532], ["O", 0.8922, 0.8159, 0.7585], ["O", 0.576, 0.9904, 0.8533], ["O", 0.933, 0.6972, 0.8039], ["O", 0.1087, 0.2564, 0.7874], ["Si", 0.1476, 0.3129, 0.6691], ["O", 0.7871, 0.8359, 0.81], ["O", 0.6527, 0.6769, 0.6542], ["Si", 0.6828, 0.3405, 0.6694], ["O", 0.8338, 0.3938, 0.6865], ["O", 0.67, 0.8166, 0.967], ["Si", 0.1005, 0.8827, 0.641], ["O", 0.1633, 0.3078, 0.6079], ["O", 0.6952, 0.8907, 0.6834], ["O", 0.9244, 0.6564, 0.8606], ["Si", 0.385, 0.8788, 0.7303], ["Tm", 0.8523, 0.4371, 0.8826], ["O", 0.6005, 0.0455, 0.9098], ["O", 0.8276, 0.5636, 0.7394], ["O", 0.5037, 0.9854, 0.9632], ["O", 0.8497, 0.3517, 0.9202], ["O", 0.6662, 0.3123, 0.6056], ["Si", 0.6619, 0.1719, 0.6195], ["Si", 0.4784, 0.4843, 0.7644], ["Si", 0.6887, 0.3008, 0.8087], ["Si", 0.2964, 0.6244, 0.9321], ["O", 0.277, 0.7843, 0.8081], ["Si", 0.162, 0.1671, 0.9557], ["O", 0.1209, 0.525, 0.7768], ["O", 0.5129, 0.404, 0.8482], ["O", 0.8097, 0.6674, 0.9667], ["Si", 0.1576, 0.7974, 0.9309], ["O", 0.0056, 0.7886, 0.7109], ["O", 0.5303, 0.5059, 0.6098], ["Si", 0.1997, 0.4289, 0.7821], ["O", 0.7032, 0.4699, 0.6493], ["O", 0.7251, 0.287, 0.7354], ["O", 0.2105, 0.3076, 0.7006], ["Si", 0.6727, 0.5765, 0.6302], ["O", 0.1463, 0.8269, 0.6121], ["O", 0.1631, 0.3103, 0.968], ["O", 0.9986, 0.4994, 0.6092], ["O", 0.5745, 0.8838, 0.7898], ["Si", 0.8622, 0.7216, 0.7295], ["Si", 0.8582, 0.3143, 0.7135], ["Si", 0.5696, 0.8023, 0.7606], ["O", 0.1493, 0.7917, 0.6642], ["O", 0.519, 0.025, 0.6086], ["Si", 0.6811, 0.9846, 0.7094], ["O", 0.8101, 0.1463, 0.7058], ["Tm", 0.444, 0.984, 0.7969], ["O", 0.3926, 0.3264, 0.8946], ["O", 0.1146, 0.2797, 0.8787], ["O", 0.2739, 0.9968, 0.7046], ["Si", 0.1884, 0.6144, 0.8072], ["O", 0.035, 0.037, 0.6091], ["O", 0.6908, 0.3324, 0.9656], ["O", 0.5196, 0.9638, 0.7087], ["O", 0.9778, 0.4778, 0.9671], ["O", 0.2562, 0.2054, 0.8267], ["O", 0.0541, 0.5578, 0.8292], ["O", 0.0268, 0.7957, 0.9147], ["O", 0.8364, 0.1922, 0.9658], ["Tm", 0.842, 0.9628, 0.6412], ["O", 0.2778, 0.3051, 0.651], ["Si", 0.6392, 0.1052, 0.8783], ["O", 0.153, 0.8134, 0.9648], ["Si", 0.6983, 0.4092, 0.7485], ["O", 0.4536, 0.4172, 0.7956], ["O", 0.6944, 0.851, 0.6089], ["Si", 0.4272, 0.3126, 0.8214], ["O", 0.6879, 0.7016, 0.9204], ["O", 0.2374, 0.7509, 0.7135], ["O", 0.1616, 0.6476, 0.9226], ["O", 0.3076, 0.1666, 0.9661], ["O", 0.019, 0.4031, 0.7245], ["Si", 0.9105, 0.8305, 0.7923], ["Si", 0.672, 0.6769, 0.953], ["O", 0.8867, 0.9822, 0.8776], ["Tm", 0.7282, 0.9858, 0.8238], ["O", 0.0057, 0.172, 0.6581], ["Si", 0.6248, 0.7083, 0.6861], ["O", 0.1622, 0.4731, 0.6689], ["O", 0.0198, 0.0203, 0.9665], ["O", 0.2808, 0.4814, 0.9159], ["O", 0.3295, 0.1886, 0.6062], ["O", 0.506, 0.2157, 0.8142], ["O", 0.9761, 0.1403, 0.8336], ["O", 0.8037, 0.1587, 0.6091], ["O", 0.6939, 0.4965, 0.8908], ["O", 0.4127, 0.7518, 0.7459], ["Si", 0.1594, 0.8336, 0.6978], ["O", 0.5411, 0.4045, 0.7449], ["Si", 0.2427, 0.3253, 0.9031], ["Tm", 0.244, 0.5252, 0.7136], ["O", 0.6939, 0.9161, 0.7395], ["O", 0.205, 0.0548, 0.6481], ["O", 0.5805, 0.6571, 0.7654], ["O", 0.3845, 0.9748, 0.7561]]}, "definitions": "The barrier for holes is the channel's valence edge less the insulator's, and that for electrons is the insulator's conduction edge less the channel's. By our own rule, the glass's valence edge passes over one filled level for every 20 anions, which in oxides usually puts it 0.2 to 0.7 eV under the highest, and with nitrogen can put it further. Its conduction edge passes over up to as many empty levels that are spread over fewer than ten atoms.", "run_times": ["r²SCAN and HSE06 on the channel's crystal in our DFT code (8 atoms): 8 s on 16 vCPUs (Intel Xeon).", "melt, quench and vibrations of the glass with PET-MAD, 6 runs (116 atoms): 1,670 to 2,416 s each on 4 vCPUs (AMD EPYC, Intel Xeon).", "r²SCAN relaxation of the glass in our DFT code, 6 runs (116 atoms): 146 to 759 s each on 16 vCPUs (AMD EPYC, Intel Xeon).", "levels of the glass in our DFT code, once with HSE06 and twice with dielectric-dependent PBE0, 6 runs (116 atoms): 254 to 1,258 s each on 16 vCPUs (AMD EPYC, Intel Xeon).", "melt and quench of the insulator on the channel with PET-MAD, 10 runs (296 atoms): 1,083 to 3,422 s each on 16 vCPUs (AMD EPYC).", "r²SCAN relaxation of the stack in our DFT code, 10 runs (392 atoms): 172 to 1,094 s each on 16 vCPUs (AMD EPYC, Intel Xeon)."]}